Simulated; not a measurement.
{"formula": "Ru2ZnSb", "space_group": "Fm-3m", "property": "orbital make-up of the electronic states", "method": {"name": "r²SCAN, with Löwdin's projections of the states", "program": "our DFT code", "known_error": "In our tests on 61 crystals, our DFT code and VASP agreed within 0.05 eV on a centre and 1 point on a share nine times in ten, but another choice of orbitals often changes a share by 10 to 60% of itself, and typically moves a centre by 0.1 eV, or by 0.3 for an early metal's d and 0.7 for a metal's p."}, "notes": ["Our DFT code projects the states on free atoms' orbitals, made orthogonal by Löwdin's method, and our own script averages over energy, so counts and shares are approximate.", "A shell's centre is the mean energy of the middle 80% of its filled states, over all its element's atoms, and its marks are the means around their 10% and 90% points. Its count includes its share of the bonds, so a formally empty shell has one too.", "In our tests against measurement (in arXiv:1505.05245 and arXiv:2007.11150), r²SCAN put the d states of Zn and Cd 1.6 to 3.2 eV too high.", "Energies are from the Fermi level, and states are counted down to −12 eV, or −17 for Zn 3d, Sb 5s and Sb 5p. A shell may have gaps between its marks, so its centre is a mean and needn't be a level. Weight in a distant band can pull a mark far out, and the centre too.", "Densities of states are of both spins, and are converged to about 5%, except beside narrow peaks and in dips. Those at the Fermi level are averaged over about 0.1 eV, so beside a steep edge they take in its tail.", "The rest of the states lies in shells that aren't named, such as most elements' outer s, or in no orbital, as between the atoms. Most metals' empty p shells aren't projected on, so their neighbours' counts and shares take in part of that weight.", "These states are calculated without spin–orbit coupling, which would split Sb 5p."], "values": {"filled_shells": {"Ru 4d": {"electrons_per_atom": 7.8, "centre_eV": -2.17, "lower_mark_eV": -5.3, "upper_mark_eV": -0.6}, "Zn 3d": {"electrons_per_atom": 10.0, "centre_eV": -7.31, "lower_mark_eV": -7.5, "upper_mark_eV": -6.5}, "Sb 5s": {"electrons_per_atom": 1.4, "centre_eV": -10.86, "lower_mark_eV": -11.8, "upper_mark_eV": -6.4}, "Sb 5p": {"electrons_per_atom": 3.2, "centre_eV": -5.0, "lower_mark_eV": -7.4, "upper_mark_eV": -2.5}}, "states_at_the_fermi_level_per_eV_per_atom": 0.3, "mean_states_per_eV_per_atom_in_ranges_from_the_fermi_level": {"−1.5 to 0 eV": 1.09, "−0.3 to 0 eV": 0.53, "0 to 0.3 eV": 0.25, "0 to 1.5 eV": 0.35}, "shares_at_the_fermi_level_percent": {"Ru 4d": 71, "Sb 5p": 9, "Sb 5s": 4, "Zn 3d": 1, "the rest": 15}, "states_at_the_fermi_level_per_eV_per_atom_of_its_element": {"Ru 4d": 0.43, "Zn 3d": 0.017, "Sb 5s": 0.043, "Sb 5p": 0.11}}, "structure": {"cell": {"a": 6.185}, "sites": [["Ru", "8c", 0.25, 0.25, 0.25], ["Zn", "4a", 0, 0, 0], ["Sb", "4b", 0.5, 0.5, 0.5]], "relaxed_in": "r²SCAN", "starting_structure": "a calculated one from the Alexandria database"}, "ground_state": {"method": "r²SCAN", "program": "our DFT code", "energy_above_hull_meV_per_atom": 50, "magnetic_order": "none"}, "notes_on_the_results": {"notes": ["Within 1.5 eV of the Fermi level the density of states, per eV and atom and averaged over about 0.1 eV, is highest (1.60) at −0.90 eV. It stays above half of that from −2.33 to −0.28 eV, which reaches beyond those 1.5 eV. Within 1.5 eV of the Fermi level it is lowest (0.19) at +0.60 eV."]}, "run_times": {"this_property": ["Our DFT code, r²SCAN single point with density of states (4 atoms, 10×10×10 k-mesh, 18×18×18 k-mesh for the density of states): 11 s on 4 vCPUs (AMD EPYC)."]}}